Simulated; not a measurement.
{"formula": "Nb6NiGa2", "space_group": "P-62m", "property": "relaxed structure and formation energy", "method": {"name": "r²SCAN", "program": "dft", "known_error": "On alloys and other crystals with few anions or none in our tests, it missed measured formation enthalpies by 0.05 eV per atom and volumes by 1.5% on average. Its competing phases and elements may have used any of our builds. Put on one zero, their energies agreed within 0.13 meV per atom in nine of ten, but about one magnetic run in fifty ended in another state."}, "notes": ["A learned potential took the relaxation's first steps, and DFT finished it. No distortion of lower symmetry was looked for, except any that an order of spins or orbitals brings, so the crystal may be unstable against one.", "The hull is built from a list of measured and predicted phases of these elements, in the same method. Most of those were relaxed by a learned potential and then loosely by DFT, which in a few left the potential's cell as it was.", "In our tests the cohesive energies of 22 transition metals missed by 0.4 eV per atom on average, and a compound carries its elements' errors in proportion.", "The states at the Fermi level are averaged over about 0.1 eV.", "A label such as Nb1 counts that element's sites, in the structure's order.", "The formation energy is relative to bcc Nb, ferromagnetic fcc Ni and α-Ga.", "Our list of phases has no other structure of this formula, so none was compared."], "values": {"formation_energy_eV_per_atom": -0.259, "energy_above_hull_meV_per_atom": 47, "cohesive_energy_eV_per_atom": 5.7, "band_gap_eV": 0.0, "states_at_fermi_level_per_eV_per_atom": 0.69, "unenhanced_sommerfeld_coefficient_mJ_per_K2_per_mol_of_atoms": 1.63, "density_g_per_cm3": 8.32, "volume_Å3_per_atom": 16.75, "magnetic_order": "none", "dimensions_of_bonding": 3, "is_polar": false, "nearest_neighbours_Å": {"Nb–Ni": 2.49, "Nb–Ga": 2.7}, "neighbours": {"Nb1": "4 Ga at 2.76 Å, 1 Ni at 2.90 Å and 8 Nb (2 at 2.96, 4 at 3.06 and 2 at 3.44 Å)", "Nb2": "2 Ni at 2.49 Å, 2 Ga at 2.70 Å and 10 Nb at 2.96 to 3.44 Å", "Ni": "9 Nb (6 at 2.49 and 3 at 2.90 Å)", "Ga": "9 Nb (3 at 2.70 and 6 at 2.76 Å)"}, "shortest_distances_of_other_pairs_Å": {"Ni–Ni": 3.44, "Ga–Ga": 3.44}, "lowest_mixture_of_other_formulas": [{"formula": "Nb3Ga2", "space_group": "P4/mbm", "share_of_atoms": 0.556, "formation_energy_eV_per_atom": -0.449, "structure_is_from": "the Materials Project"}, {"formula": "Nb2Ni", "space_group": "I4/mcm", "share_of_atoms": 0.333, "formation_energy_eV_per_atom": -0.169, "structure_is_by_analogy": true}, {"formula": "Nb", "share_of_atoms": 0.111}], "energy_above_that_mixture_meV_per_atom": 47}, "structure": {"cell": {"a": 7.116, "c": 3.438}, "sites": [["Nb", "3f", 0.4076, 0, 0], ["Nb", "3g", 0.7466, 0, 0.5], ["Ni", "1a", 0, 0, 0], ["Ga", "2d", "1/3", "2/3", 0.5]], "relaxed_in": "r²SCAN", "before_relaxation": {"source": "a calculated one from the Alexandria database", "space_group": "P-62m", "cell": {"a": 7.153, "c": 3.465}, "sites": [["Nb", "3f", 0.4053, 0, 0], ["Nb", "3g", 0.7457, 0, 0.5], ["Ni", "1a", 0, 0, 0], ["Ga", "2d", "1/3", "2/3", 0.5]]}}, "notes_on_the_results": {"notes": ["No lower state came from starting with parallel or opposed spins."]}, "run_times": {"relaxation_and_ground_state": ["The learned potential PET-OMat, first guess at the structure, which DFT may not use (9 atoms): 13 s on 4 vCPUs (AMD EPYC).", "r²SCAN single point, 8 runs: from 10 s (9 atoms, 250 k-points, light settings) to 39 s (18 atoms, 5×5×5 k-mesh, spin-polarised, light settings) on 4 vCPUs (AMD EPYC), summing to 2.5 min.", "r²SCAN single point, 2 runs (18 atoms, 180 k-points, spin-polarised, light settings): 25 to 33 s each on 16 vCPUs (AMD EPYC).", "r²SCAN relaxation (9 atoms, 297 k-points, 6 steps): 30 s on 4 vCPUs (AMD EPYC).", "r²SCAN single point with band energies (9 atoms, 432 k-points, bands at 140 k-points): 13 s on 16 vCPUs (AMD EPYC).", "Together these used 32 vCPU-minutes."]}}